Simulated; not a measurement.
{"material": "amorphous HfSiO₄", "defect": "Sc in place of Hf", "method": "These results are calculated by density functional theory, in the hybrid HSE06 unless a key names another functional. The film is modelled by 6 periodic cells, with no surface, which were chosen from 8 for a low energy, a wide gap and few dangling bonds. First the learned potential PET-MAD-S 1.6 quenched them from the melt at about 70 K/ps, with springs to keep hot anions from pairing. r²SCAN then aged each by keeping whichever of over 100 local disturbances lowered it, and r²SCAN+rVV10 relaxed it to zero stress. Plain r²SCAN then relaxed its atoms once more. Each site is a random Hf atom of a cell. The film only relaxes about the defect, and isn't melted or annealed with it, so an impurity that was there during growth may be bonded otherwise. Our plane-wave PAW DFT code relaxed each charge at fixed volume and spin, first in r²SCAN (500 eV) from distorted starts and from the neighbouring charges' structures, and then in HSE06 (450 eV) from the best of those, at Γ. Spin–orbit coupling and zero-point motion are left out. Charged cells have Kumagai and Oba's correction, and vertical levels that of Gake et al., both in our own code, with the film's dielectric constants from perturbation theory in r²SCAN, at Γ in one to three of its cells.", "known_error": "In our tests, mostly on vacancies, H and main-group guests in oxides and nitrides, a site's thermodynamic level in HSE06 moved by 0.05 eV in VASP at the same structures (root mean square), by 0.2 in a cell four times as large, and by 0.2 with 60% more starts, which moved a mean of six sites by 0.1. Most hardly moved, and a few by 1 eV or more. Those starts moved HSE06's vertical levels by 0.4 eV, and formation energies in both HSE06 and r²SCAN by 0.2, apart from two sites in Si₃N₄. Where we compared them, HSE06's gaps of such cells lay from about 1.5 eV under measured ones (SiO₂ and AlN) to about 1 over (Nb₂O₅), so whether a level near an edge is in a real film's gap isn't settled.", "check_against_measurements": "In HSE06, eleven vertical levels in amorphous oxides were 0.9 eV from measured absorption, photoemission and detrapping energies (root mean square), which misses our bar of 0.6, though an absorption also has the attraction that these leave out. The error in a change was 1.2 eV, against 2.1 for predicting none. HSE06's thermodynamic levels in two silicate glasses failed against redox potentials in melts: under 80% of pairs were in order, and changes were worse than predicting none. A melt compensates each charge and these cells don't, and the errors follow the defect's charge, by about 1 eV for each unit.", "definitions": "A level is the Fermi level at which two relaxed charges are equal in energy, whatever barrier lies between them. A vertical level keeps the atoms of its first charge, and has no attraction between electron and hole. Each method's edges are its own highest filled and lowest empty levels of the same cell with nothing added. They can be tail states, and they and the film's own traps can lie on the miscoordinated atoms that a fast quench leaves. U is the level at which a charge gains an electron less that at which it loses one. It is given only at sites where every carrier is on or beside the defect, and the spin on the Sc changes in both steps with no bond between anions made or broken, so its mean needn't be the difference of the mean levels. A carrier counts as spread if under about half of it lies in a sphere of 15 atoms' volume. So small a cell can't hold a shallow, hydrogen-like state. A state with no unpaired electron is spin-restricted. Each method has its own state of each charge, which is the lowest that it found, except that one with a spread carrier has to be 0.7 eV lower to count, and one with a carrier trapped elsewhere 0.5 eV. Charges that weren't tried can be lower, as the film itself can trap further carriers. A bond is any contact within 0.45 Å of the covalent radii's sum that no third atom bridges at over 80°. Formation energies have the Fermi level at the method's own valence edge, and exchange atoms with hcp Sc and hcp Hf. They leave out what the glass itself gained, where undoing the defect shows a gain. If the Sc held all the change, its formal valence would be the charge plus 4. An atom's spin or share is that in its Voronoi cell.", "charges_tried": ["0", "−1"], "site": "1 of 6", "place_angstrom": [3.5, 2.41, 3.36], "bonds_of_the_Hf_that_was_there_in_r2scan": "O at 1.93, O at 1.96, O at 1.98, O at 2.08, O at 2.21, O at 2.73 Å", "the_host_cells_atoms_by_number_of_bonds_in_r2scan": {"Hf": {"5": 2, "6": 12, "7": 2, "8": 2}, "O": {"2": 36, "3": 31, "4": 5}, "Si": {"4": 17, "5": 1}}, "structure_before_relaxing_made_from_the_r2scan_host": {"lattice_angstrom": [[11.572, 0.355, 0.356], [0.357, 11.033, -0.283], [0.352, -0.285, 11.253]], "positions_angstrom": {"Hf1": [3.25, 3.2, 6.67], "Hf2": [8.77, 5.44, 6.01], "Hf3": [0.59, 6.2, 6.61], "Hf4": [2.67, 8.62, 6.15], "Hf5": [2.84, 6.57, 9.41], "Hf6": [0.67, 9.71, -0.12], "Hf7": [0.32, 1.63, 1.77], "Hf8": [6.57, 3.13, 6.55], "Hf9": [3.47, 0.75, 0.31], "Hf10": [0.49, 3.52, 4.79], "Hf11": [5.27, 6.72, 6.67], "Hf12": [10.59, 7.65, 10.1], "Hf13": [1.68, 0.74, 9.2], "Hf14": [11.48, 4.37, 10.07], "Hf15": [1.31, 0.48, 5.88], "Hf16": [6.05, 4.79, 9.26], "Hf17": [9.54, 1.51, 6.75], "O18": [0.95, 11.45, 3.17], "O19": [2.25, 2.2, 5.0], "O20": [1.36, 9.3, 1.7], "O21": [9.23, 7.22, 6.86], "O22": [10.44, 0.63, 1.52], "O23": [2.72, 4.37, 1.02], "O24": [3.57, 7.61, -0.39], "O25": [12.03, 2.6, 9.55], "O26": [6.79, 7.86, 6.3], "O27": [2.51, 6.87, 7.48], "O28": [1.27, 7.74, 10.05], "O29": [8.77, 8.81, 4.76], "O30": [7.35, 1.3, 6.93], "O31": [4.82, 6.25, 8.56], "O32": [0.79, 5.78, 1.98], "O33": [4.19, 7.6, 5.08], "O34": [7.98, 6.93, 1.69], "O35": [8.7, 7.55, 10.51], "O36": [-0.24, 2.93, 3.08], "O37": [8.14, 6.01, 4.29], "O38": [10.87, 5.4, 5.78], "O39": [4.35, 8.7, 7.47], "O40": [11.38, 2.32, 6.17], "O41": [5.96, 10.83, 7.88], "O42": [2.33, 1.64, 7.45], "O43": [4.88, 3.63, 7.69], "O44": [1.59, -0.82, 7.57], "O45": [10.54, 9.04, 8.75], "O46": [7.94, 2.31, 10.97], "O47": [0.63, 8.27, 6.69], "O48": [7.37, 4.51, 2.29], "O49": [1.61, 0.21, 11.35], "O50": [9.88, 5.38, 2.55], "O51": [4.13, 5.16, 5.46], "O52": [1.75, 9.58, 4.54], "O53": [8.53, -0.8, 2.84], "O54": [9.13, 0.39, 5.13], "O55": [3.86, 10.68, 9.33], "O56": [8.26, 9.83, 7.06], "O57": [7.31, 3.33, 8.68], "O58": [2.26, 4.65, 9.83], "O59": [8.8, 3.46, 6.42], "O60": [4.78, 4.02, 10.45], "O61": [3.35, 6.24, 2.9], "O62": [3.01, 2.12, 10.37], "O63": [1.59, 4.37, 6.51], "O64": [11.44, 6.11, 8.83], "O65": [4.05, 9.95, 0.64], "O66": [9.31, 1.62, 8.73], "O67": [11.15, 5.99, 11.46], "O68": [11.04, 9.53, 3.81], "O69": [12.18, 10.65, 9.55], "O70": [4.76, 1.98, 5.74], "O71": [7.08, 1.96, 2.25], "O72": [11.33, 11.1, 6.94], "O73": [7.05, 5.64, 10.69], "O74": [2.15, 4.15, 3.54], "O75": [9.59, 4.01, 9.84], "O76": [5.38, 1.24, 0.36], "O77": [3.33, -0.32, 5.83], "O78": [6.33, 10.63, 5.29], "O79": [10.3, 9.41, 0.4], "O80": [6.86, 3.3, 4.59], "O81": [6.02, 8.14, 0.68], "O82": [4.99, 3.48, 2.77], "O83": [5.7, 8.91, 9.7], "O84": [4.37, 0.65, 3.6], "O85": [2.46, 1.77, 1.84], "O86": [7.9, 0.17, 0.53], "O87": [1.85, 6.72, 5.0], "O88": [11.48, 3.96, 0.87], "O89": [6.81, 5.27, 6.91], "Si90": [6.59, 3.31, 3.01], "Si91": [7.07, 10.86, 6.71], "Si92": [3.26, 3.67, 10.72], "Si93": [2.26, 5.2, 2.3], "Si94": [9.12, -0.37, 1.41], "Si95": [0.91, 9.81, 3.16], "Si96": [11.12, 5.43, 1.56], "Si97": [4.96, 9.76, 8.54], "Si98": [8.31, 8.41, 6.26], "Si99": [9.52, 10.05, 4.04], "Si100": [4.74, 8.7, -0.11], "Si101": [7.26, 7.19, 0.26], "Si102": [11.75, 9.94, 8.05], "Si103": [6.94, 1.49, 0.7], "Si104": [8.58, 2.77, 9.56], "Si105": [3.35, 6.29, 4.53], "Si106": [4.61, 0.39, 5.17], "Si107": [8.31, 5.74, 2.7], "Sc108": [3.5, 2.41, 3.36]}}, "gap_in_hse06_ev": 5.88, "gap_in_r2scan_ev": 4.72, "levels": [{"charges": "0/−1", "above_valence_edge_in_hse06_ev": 1.12, "below_conduction_edge_in_hse06_ev": 4.76, "above_valence_edge_in_r2scan_ev": 0.53, "notes_on_hse06": ["Here the spin changes on the atoms beside the Sc, and hardly on the Sc itself."]}], "vertical_levels": [{"from_charge": "0", "to_charge": "−1", "above_valence_edge_in_hse06_ev": 2.7, "below_conduction_edge_in_hse06_ev": 3.18}], "states_in_hse06": [{"charge": "0", "unpaired_electrons": 1, "carriers": "on or beside the defect", "lowest_of_the_charges_tried_at_fermi_levels": "below 1.12 eV", "formation_energy_in_r2scan_ev": 2.18, "bonds_of_the_added_Sc": "O at 1.89, O at 1.96, O at 2.07, O at 2.16, O at 2.16 Å", "atoms_with_most_spin": [{"atom": "O84", "spin": 0.58, "from_the_added_atom_angstrom": 2.2, "bonds": "Si at 1.62, Sc at 2.16 Å"}, {"atom": "O77", "spin": 0.36, "from_the_added_atom_angstrom": 3.5, "bonds": "Si at 1.60, Hf at 2.14, Hf at 2.83 Å"}], "other_minima": [{"uncorrected_energy_over_this_in_hse06_ev": 0.19, "unpaired_electrons": 1, "carriers": "some trapped elsewhere in the film"}], "unpaired_electrons_tried_in_either_method": [1], "starts": {"HSE06": 3, "r²SCAN": 9}, "largest_force_ev_per_angstrom": 0.02, "relaxed_positions_of_atoms_that_moved_over_0.15_angstrom": {"Hf15": [1.42, 0.54, 5.75], "O44": [1.9, -0.65, 7.35], "O45": [10.35, 9.04, 8.83], "O69": [12.32, 10.51, 9.4], "O70": [4.9, 2.06, 5.75], "O74": [2.09, 4.3, 3.56], "O77": [3.42, -0.13, 5.38], "O84": [4.52, 0.79, 3.48], "Si102": [11.51, 9.88, 8.1], "Si106": [4.82, 0.57, 5.06], "Sc108": [3.43, 2.64, 3.23]}}, {"charge": "−1", "unpaired_electrons": 0, "lowest_of_the_charges_tried_at_fermi_levels": "above 1.12 eV", "formation_energy_in_r2scan_ev": 2.7, "correction_included_in_hse06_ev": 0.33, "bonds_of_the_added_Sc": "O at 1.91, O at 1.97, O at 1.99, O at 2.11, O at 2.25, O at 2.79 Å", "unpaired_electrons_tried_in_either_method": [0], "starts": {"HSE06": 2, "r²SCAN": 7}, "largest_force_ev_per_angstrom": 0.032}]}